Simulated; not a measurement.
{"formula": "Co2PtSb6", "space_group": "P-31m", "property": "Bader charges", "method": {"name": "r²SCAN, with Bader's analysis of the density", "program": "our DFT code", "known_error": "In our tests on over 100 crystals, our DFT code's and VASP's mean charges of an element differed by 0.01 e in the median, and by about 0.3 e at most, in perchlorates, where our DFT code's match a calculation with all the electrons."}, "notes": ["A Bader charge is not an oxidation state: in a salt it's usually smaller, and in an alloy it also counts how the atoms share the space.", "Our own script averages the atoms' charges, and gives any maximum of the density on a bond between two like atoms of a non-metal or metalloid to those atoms.", "Electrons between the atoms, as in an electride, count as an atom's unless the density has a maximum there.", "The values leave out spin–orbit coupling.", "The remaining notes are on the crystal's structure and ground state.", "r²SCAN puts the magnetic metals Cr, Fe and Co too low in energy beside many of their compounds, so one that has been made can seem unstable, most of all where that element is among its competing phases."], "structure": {"cell": {"a": 6.636, "c": 5.114}, "sites": [["Co", "2c", "1/3", "2/3", 0], ["Pt", "1b", 0, 0, 0.5], ["Sb", "6k", 0.359, 0, 0.2547]], "relaxed_in": "r²SCAN", "starting_structure": "a calculated one from the Alexandria database"}, "values": {"mean_charges_e": {"Co": -0.34, "Pt": -0.88, "Sb": 0.26}, "mean_basin_volumes_Å3": {"Co": 13.5, "Pt": 23.6, "Sb": 24.1}}, "ground_state": {"method": "r²SCAN", "program": "our DFT code", "energy_above_hull_meV_per_atom": 95, "magnetic_order": "none"}, "run_times": {"this_property": ["Our DFT code, r²SCAN single point with Bader charges (9 atoms, 640 k-points): 41 s on 4 vCPUs (Intel Xeon)."]}}